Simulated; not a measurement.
{"formula": "Sm2Ti2O5S2", "space_group": "I4/mmm", "property": "relaxed structure and ground state", "method": {"name": "PBE+D3", "program": "our DFT code", "in_general": "The crystal is relaxed with density functional theory in our DFT code, a plane-wave PAW code, using PBE+D3, with spin. That is PBE, a GGA functional, with the D3(BJ) correction for dispersion forces. DFT starts from a learned potential's guess (PET-MAD or PET-OMat) where that lies near the starting structure, and from the starting structure too where the guess goes far. A few collinear magnetic orders are tried wherever a moment survives, and the relaxation keeps the starting symmetry unless such an order lowers it. All this is at 0 K, for perfectly ordered crystals, without zero-point energy, spin–orbit coupling or a Hubbard U.", "caveats": ["Sm's empty 4f level may really lie below the conduction band, and narrow the gap.", "Holding 4f in the core can leave false steps in formation energy against La and Lu, which keep it in the valence. We haven't measured them in PBE+D3. A frozen 4f shell overstates the lanthanides' contraction. In our r²SCAN tests against measured cells, insulators' volumes were typically 2% too large with Pr or Nd and 1 to 2% too small with Dy to Tm, against 0.5% too large with Y, La or Lu.", "Our PAW files hold the 4f electrons of Sm in the core, as those of a trivalent ion, so its 4f moments and levels are left out unless a method treats that shell by name."]}, "notes": ["Sm is calculated as trivalent, with its 4f electrons held in the core, so their moment and levels are left out. Its PAW file is pslibrary's, regenerated by Quantum ESPRESSO 7.5's atomic code with an added f projector that was set by agreement with VASP."], "structure": {"cell": {"a": 3.812, "c": 23.01}, "sites": [["Sm", "4e", 0, 0, 0.3333], ["Ti", "4e", 0, 0, 0.0782], ["O", "2a", 0, 0, 0], ["O", "8g", 0, 0.5, 0.0979], ["S", "4e", 0, 0, 0.205]], "relaxed_in": "PBE+D3", "starting_structure": "a measured one from the Crystallography Open Database", "before_relaxation": {"space_group": "I4/mmm", "cell": {"a": 3.819, "c": 22.964}, "sites": [["Sm", "4e", 0, 0, 0.3338], ["Ti", "4e", 0, 0, 0.0781], ["O", "2a", 0, 0, 0], ["O", "8g", 0, 0.5, 0.0975], ["S", "4e", 0, 0, 0.2037]]}}, "values": {"volume_Å3_per_atom": 15.2, "density_g_per_cm3": 5.37, "formation_energy_eV_per_atom": -2.944, "band_gap_eV": 0.84, "least_direct_gap_eV": 0.84, "magnetic_order_without_4f_moments": "none"}, "measured": ["Measured at an unlisted temperature: a = 3.819 Å and c = 22.964 Å (C. R. Acad. Sci. Paris, T. 1, Serie II 2, 93, 1999; COD 1009075). The relaxed volume is 0.2% smaller. In the measured cell, the relaxed fractional coordinates put every atom within 0.03 Å of its measured place."], "notes_on_the_results": {"notes": ["Relaxed Sm₂Ti₂O₅S₂: space group I4/mmm, 11 atoms in the primitive cell, 15.20 Å³ per atom, 5.37 g/cm³", "Neighbours: Sm has 4 O at 2.48 Å and 5 S (4 at 2.84 and 1 at 2.95 Å). Ti has 5 O (1 at 1.80 and 4 at 1.96 Å) and 1 S at 2.92 Å [TiO₅S octahedron, uneven bonds, angles 77 to 103°]. O1 has 2 Ti at 1.80 Å (180° apart). O2 has 2 Ti at 1.96 Å (153° apart) and 2 Sm at 2.48 Å. S has 5 Sm (4 at 2.84 and 1 at 2.95 Å) and 1 Ti at 2.92 Å. The shortest Sm–Ti distance is 3.38 Å, Ti–Ti 3.60 Å and Sm–Sm 3.81 Å.", "Formation energy: −2.944 eV per atom, from rhombohedral Sm (space group R-3m), ω-Ti (space group P6/mmm; PBE+D3 puts this form 15 meV per atom lower than hcp Ti), O₂ molecules and orthorhombic S₈ (space group Fddd).", "Holding 4f in the core can leave false steps in formation energy against La and Lu, which keep it in the valence. We haven't measured them in PBE+D3. A frozen 4f shell overstates the lanthanides' contraction. In our r²SCAN tests against measured cells, insulators' volumes were typically 2% too large with Pr or Nd and 1 to 2% too small with Dy to Tm, against 0.5% too large with Y, La or Lu. Sm's empty 4f level may really lie below the conduction band, and narrow the gap.", "Magnetism: no moments survive from a start with parallel spins. Sm's 4f moment is left out, since its 4f electrons are held in the core.", "Band gap (PBE+D3): 0.84 eV, direct, at Γ. The valence bands are as high at the zone-boundary point k = (0, 0, 1), to within 0.01 eV. Here k is in the reciprocal axes of the conventional cell."]}, "run_times": {"this_calculation": ["Our DFT code, PBE+D3 single point, 3 runs (11 atoms): from 9 s (49 k-points, spin-polarised) to 13 s (392 k-points) on 4 vCPUs (Intel Xeon), summing to 32 s.", "Our DFT code, PBE+D3 relaxation (11 atoms, 128 k-points, 6 steps): 29 s on 4 vCPUs (Intel Xeon).", "Our DFT code, PBE+D3 single point with band energies, 2 runs (11 atoms, 128 k-points): 6 s (bands at 12 k-points) and 18 s (bands at 91 k-points) on 4 vCPUs (Intel Xeon).", "s-dftd3, D3 dispersion energies at several volumes (11 atoms): 1 s on 4 vCPUs (AMD EPYC).", "Together these used 5.7 vCPU-minutes."]}}